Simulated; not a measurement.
{"formula": "Ta0.75Hf0.25Al3", "space_group": "I4/mmm", "property": "random alloy", "of": {"alloy": "Ta1-xHfxAl3", "x": 0.25}, "method": {"name": "r²SCAN on a special quasirandom cell of 64 atoms, at 0 K and without the entropy of mixing", "program": "The DFT code, and icet 4.0 for the arrangement", "known_error": "We have no test on such alloys, and in our tests on eight alloys of two metals, the mixing energy missed the measured or fitted one by 17 meV per atom on average, and by 48 in Cu–Au."}, "notes": ["Neither end member was found to have moments, and the cell was calculated without spin.", "The cell holds only 4 Hf atoms, so it is a rough stand-in for a random alloy.", "The distances are means over each shared site's 12 nearest atoms.", "The formation energy is relative to bcc Ta, hcp Hf and fcc Al.", "Our list of phases has no other structure of this formula, so none was compared."], "structure": {"cell": {"a": 3.854, "c": 8.596}, "sites": [[{"Ta": 0.75, "Hf": 0.25}, "2a", 0, 0, 0], ["Al", "2b", 0, 0, 0.5], ["Al", "4d", 0, 0.5, 0.25]], "relaxed_in": "r²SCAN", "starting_structure": "one between the relaxed TaAl3 and HfAl3, both begun in the structure of TaAl3, which is a measured one from the Crystallography Open Database"}, "values": {"mixing_energy_meV_per_atom": 3.6, "interaction_parameter_eV_per_shared_site": 0.077, "formation_energy_eV_per_atom": -0.379, "density_g_per_cm3": 6.79, "volume_Å3_per_atom": 15.96, "volume_above_vegards_law_percent": -0.1, "mean_nearest_neighbour_distances_Å": {"Ta–Al": 2.83, "Hf–Al": 2.85}}, "ground_state": {"method": "r²SCAN", "program": "dft", "energy_above_hull_meV_per_atom": 7}, "notes_on_the_results": {"notes": ["Among measured and predicted phases the hull is of TaAl3 (I4/mmm) and HfAl3 (I4/mmm), and lies 3 meV per atom below the end members in this structure, from which the mixing energy is taken.", "The mixing energy takes the end members on the cell's own k-points, and would be 3.7 meV per atom with them on their usual meshes. In our tests on small cells of metals, the k-points left errors of up to 4 meV per atom in the mixing energy.", "The structure is the supercell's average, in TaAl3's symmetry, and the atoms lie up to 0.03 Å from its sites. A learned potential took the relaxation's first steps, and DFT finished it."]}, "run_times": {"this_property": ["r²SCAN single point, 12 runs: from 3 s (4 atoms, 512 k-points, spin-polarised, light settings) to 13 s (8 atoms, 256 k-points, spin-polarised, light settings) on 4 vCPUs, summing to 86 s.", "r²SCAN single point (64 atoms, 6×6×6 k-mesh): 4.7 min on 16 vCPUs (AMD EPYC).", "r²SCAN relaxation, 3 runs (4 atoms): from 5 s (600 k-points, 5 steps) to 10 s (3,456 k-points, 5 steps) on 4 vCPUs (AMD EPYC), summing to 23 s.", "r²SCAN relaxation, 2 runs: 8 s (4 atoms, 3,200 k-points, 5 steps) and 2.3 min (64 atoms, 48 k-points, 4 steps) on 16 vCPUs (AMD EPYC).", "r²SCAN single point with band energies, 5 runs (4 atoms): from 3 s (800 k-points, bands at 32 k-points) to 12 s (800 k-points, bands at 969 k-points) on 4 vCPUs, summing to 37 s.", "r²SCAN single point with density of states (4 atoms, 3,087 k-points): 3 s on 16 vCPUs (AMD EPYC).", "r²SCAN+SOC single point with density of states (4 atoms, 3,087 k-points): 8 s on 16 vCPUs (AMD EPYC).", "r²SCAN+SOC single point with band energies (4 atoms, 3,087 k-points, bands at 11 k-points): 15 s on 4 vCPUs (Intel Xeon 6975P-C).", "The learned potential PET-MAD, first guess at the structure, which DFT may not use (4 atoms): 16 s on 4 vCPUs (AMD EPYC).", "The learned potential PET-MAD, relaxations of the shaken end members, with the choice of their supercell (64 atoms): 37 s on 4 vCPUs (AMD EPYC).", "icet and the learned potential PET-MAD, search for a special quasirandom structure, and its relaxation to start DFT from (64 atoms): 38 s on 4 vCPUs (AMD EPYC).", "Together these used 2.2 vCPU-hours.", "Of these, the runs added for a random alloy's supercell (methods run: r²SCAN, a learned potential) used 2.2 vCPU-hours.", "A calculation may also rest on runs that weren't added for it.", "Its runs, timed or not, include those on its pure end members."]}}